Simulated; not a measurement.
{"formula": "La2Co3RuSi4", "space_group": "P-4m2", "property": "relaxed structure and formation energy", "method": {"name": "r²SCAN", "program": "dft", "known_error": "On magnetic metals in our tests, it missed measured formation enthalpies by 0.08 eV per atom and volumes by 2% on average. Its competing phases and elements may have used one too. Put on one zero, their energies agreed within 0.13 meV per atom in nine of ten, but about one magnetic run in fifty ended in another state."}, "notes": ["A learned potential took the relaxation's first steps, and DFT finished it. No distortion of lower symmetry was looked for, except any that an order of spins or orbitals brings, so the crystal may be unstable against one.", "The hull is built from a list of measured and predicted phases of these elements, in the same method. Most of those were relaxed by a learned potential and then loosely by DFT, which in a few left the potential's cell as it was.", "In our tests the cohesive energies of 22 transition metals missed by 0.4 eV per atom on average, and a compound carries its elements' errors in proportion.", "The states at the Fermi level are averaged over about 0.1 eV.", "A label such as Co1 counts that element's sites, in the structure's order.", "Our list of phases has no other structure of this formula, so none was compared.", "r²SCAN puts the magnetic metals Cr, Fe and Co too low in energy beside many of their compounds, so one that has been made can seem unstable, most of all where that element is among its competing phases. In our tests, the formation energies of CoSb, Co₂P, Zr₂Co, HfCo₂, FeGe, FeSi and Cr₃Si lay about 0.1 to 0.2 eV per atom above measured ones, but those of Pt's alloys with Cr or Fe (CrPt₃, FePt, FePt₃ and Fe₃Pt) lay about as far below.", "r²SCAN can give a metal moments that are too large, or that the real one lacks, and can choose the wrong order."], "caution": "Some of these results are doubtful; see the notes after them.", "structure": {"cell": {"a": 4.069, "c": 10.038}, "sites": [["La", "2g", 0, 0.5, 0.2436], ["Co", "1a", 0, 0, 0], ["Co", "1b", 0.5, 0.5, 0], ["Co", "1c", 0.5, 0.5, 0.5], ["Ru", "1d", 0, 0, 0.5], ["Si", "2g", 0, 0.5, 0.6123], ["Si", "2g", 0, 0.5, 0.896]], "relaxed_in": "r²SCAN", "before_relaxation": {"source": "a calculated one, made by putting other elements into a structure from the Materials Project or the Crystallography Open Database and relaxing it with the learned potential PET-OMat", "space_group": "P-4m2", "cell": {"a": 4.054, "c": 10.124}, "sites": [["La", "2g", 0, 0.5, 0.2466], ["Co", "1a", 0, 0, 0], ["Co", "1b", 0.5, 0.5, 0], ["Co", "1c", 0.5, 0.5, 0.5], ["Ru", "1d", 0, 0, 0.5], ["Si", "2g", 0, 0.5, 0.6155], ["Si", "2g", 0, 0.5, 0.8895]]}}, "values": {"formation_energy_eV_per_atom": -0.72, "energy_above_hull_meV_per_atom": 6, "cohesive_energy_eV_per_atom": 5.42, "band_gap_eV": 0.0, "states_at_fermi_level_per_eV_per_atom": 0.59, "unenhanced_sommerfeld_coefficient_mJ_per_K2_per_mol_of_atoms": 1.38, "density_g_per_cm3": 6.67, "volume_Å3_per_atom": 16.62, "magnetic_order": "ferromagnetic", "kind_of_order_is_decided_in_this_method": false, "net_moment_μB_per_formula_unit": 1.22, "dimensions_of_bonding": 3, "is_polar": false, "nearest_neighbours_Å": {"Co–Si": 2.29, "Ru–Si": 2.33, "La–Co": 3.18}, "neighbours": {"La": "6 Co (4 at 3.18 and 2 at 3.28 Å), 8 Si (4 at 3.20 and 4 at 3.22 Å) and 2 Ru at 3.28 Å [1 more Si at 3.49 Å]", "Co1 and Co2": "4 Si at 2.29 Å, 4 Co at 2.88 Å and 4 La at 3.18 Å", "Co3": "4 Si at 2.33 Å, 4 Ru at 2.88 Å and 4 La at 3.28 Å", "Ru": "4 Si at 2.33 Å, 4 Co at 2.88 Å and 4 La at 3.28 Å", "Si1": "2 Co at 2.33 Å, 2 Ru at 2.33 Å, 1 Si at 2.85 Å and 4 La at 3.22 Å [1 more La at 3.70 Å]", "Si2": "4 Co at 2.29 Å, 1 Si at 2.85 Å and 4 La at 3.20 Å [1 more La at 3.49 Å]"}, "lowest_mixture_of_other_formulas": [{"formula": "LaCo2Si2", "space_group": "I4/mmm", "share_of_atoms": 0.75, "formation_energy_eV_per_atom": -0.653, "structure_is_from": "the Materials Project"}, {"formula": "LaRu2Si2", "space_group": "I4/mmm", "share_of_atoms": 0.25, "formation_energy_eV_per_atom": -0.944, "structure_is_from": "the Materials Project"}], "energy_above_that_mixture_meV_per_atom": 6}, "notes_on_the_results": {"notes": ["The formation energy is relative to double hcp La, ferromagnetic fcc Co (lower in r²SCAN than its usual form), hcp Ru and diamond Si.", "The magnetic order is undecided, since the lowest states are too close to rank with confidence."]}, "run_times": {"relaxation_and_ground_state": ["The learned potential PET-OMat, first guess at the structure, which DFT may not use (10 atoms): 6 s on 4 vCPUs (Intel Xeon).", "r²SCAN single point, 7 runs: from 14 s (10 atoms, 196 k-points, light settings) to 46 s (20 atoms, 98 k-points, spin-polarised, light settings) on 4 vCPUs (AMD EPYC), summing to 3.1 min.", "r²SCAN single point, 8 runs (spin-polarised): from 22 s (10 atoms, 576 k-points) to 2.6 min (40 atoms, 144 k-points) on 16 vCPUs (AMD EPYC), summing to 7.1 min.", "r²SCAN relaxation, 3 runs (spin-polarised): from 24 s (10 atoms, 256 k-points, 5 steps) to 3.4 min (40 atoms, 81 k-points, 4 steps) on 16 vCPUs (AMD EPYC), summing to 4.6 min.", "r²SCAN single point, 2 runs (spin-polarised, light settings): 48 s (10 atoms, 196 k-points) and 4.6 min (20 atoms, 98 k-points) on 4 vCPUs (AMD EPYC).", "r²SCAN single point (20 atoms, 108 k-points, spin-polarised, light settings): 47 s on 16 vCPUs (AMD EPYC).", "r²SCAN single point with band energies (10 atoms, 576 k-points, bands at 148 k-points, spin-polarised): 30 s on 16 vCPUs (AMD EPYC).", "Together these used 4.0 vCPU-hours."]}}